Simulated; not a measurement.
{"formula": "ThPoO", "space_group": "P4/nmm", "property": "refractive index and optical absorption", "method": {"name": "r²SCAN+rVV10 by independent particles, moved to HSE06's gap, without excitons, local fields, phonons or spin–orbit coupling", "program": "dft", "known_error": "In our test on PbTe, whose gap spin–orbit coupling nearly closes, this method falsely made it a solar cell of 28% efficiency."}, "notes": ["Local fields would lower the index and the absorption most for light polarised perpendicular to its layers. In our tests on four layered semiconductors, that index less the one within the layers was 0.2 to 0.6 too high, so a large birefringence may be half the real one, and a small one many times too small or of the wrong sign. If p, d or f levels of Po form a band edge, spin–orbit coupling mixes them, which can brighten a weak or forbidden transition, though not one that parity forbids, and can shrink the spread between polarisations.", "The onsets share the error of HSE06's gap. We have no test against measurement on compounds of Po or At, and in our tests on 56 of Tl, Pb or Bi, HSE06 without spin–orbit coupling missed the measured gap by 0.5 eV on average, and was usually too wide.", "The remaining notes are on the crystal's structure and ground state.", "Nearly all the compounds of Po from which the hull is built are copies of like elements' compounds, so a missing competing phase is likelier than usual.", "The ground state's two gaps alone don't show whether spin–orbit coupling has inverted the bands.", "Without spin–orbit coupling, the gap in r²SCAN+rVV10 of a compound of Pb, Bi or Po can be far wider than the real one, as it is in PbTe and Bi₂Te₃.", "With spin–orbit coupling a gap in r²SCAN+rVV10 is usually too narrow, unless the bands are inverted, so it needn't be nearer the real one than the gap without."], "caution": "Some of these results are doubtful; see the notes after them.", "values": {"refractive_index_at_long_wavelengths": 3.07, "electronic_permittivity": 9.41, "refractive_index_at_589_nm": 3.46, "refractive_index_at_589_nm_by_polarisation": {"across c": 3.6, "along c": 3.19}, "birefringence_at_long_wavelengths": 0.361, "birefringence_at_589_nm": 0.413, "abbe_number": null, "onset_of_direct_absorption_at_1_per_μm_eV": 1.33, "onset_above_band_gap_eV": 0.2, "onset_of_direct_absorption_at_10_per_μm_eV": 2.32, "direct_absorption_at_589_nm_per_μm": 8.3, "efficiency_of_an_ideal_solar_cell_0.5_μm_thick_by_direct_absorption_percent": 26.9}, "structure": {"origin_choice": 2, "cell": {"a": 4.067, "c": 9.033}, "sites": [["Th", "2c", 0.25, 0.25, 0.143], ["Po", "2c", 0.25, 0.25, 0.6647], ["O", "2a", 0.75, 0.25, 0]], "relaxed_in": "r²SCAN+rVV10", "starting_structure": "a guess, made by putting other elements into another crystal's structure, with its cell estimated from like compounds, by learned potentials and a fit to DFT's volumes"}, "ground_state": {"method": "r²SCAN+rVV10", "program": "dft", "energy_above_hull_meV_per_atom": 0, "magnetic_order": "none"}, "notes_on_the_results": {"notes": ["Spin–orbit coupling takes much of HSE06's gap, so this spectrum, which lacks it, may be far from the real one.", "Every transition is moved up by 0.30 eV, which makes the least direct gap 1.13 eV, as in HSE06. That is also its band gap.", "The transition across r²SCAN+rVV10's least direct gap, at Γ, is forbidden or nearly so: its Kane energy 2|p|²/m is under 0.01 eV. The first transition at that point whose mean Kane energy is 1 eV or more lies 0.59 eV higher.", "Some polarisation reaches 1 per μm at 1.30 eV, and at 2.67 eV all of them do, a spread of 1.37 eV. By axis, it is first reached at 1.30 eV across c and 2.67 eV along c.", "Up to 8 eV, the mean ε₂, smoothed by 0.1 eV, has peaks of 17 at 3.3 eV, 7.9 at 5.7 eV and 8.7 at 7.5 eV.", "Light of 589 nm lies above the direct gap, so the index there is the real part of a complex one, which we haven't tested and which can change fast with the wavelength. The mean index rises by 0.1079 from 656 to 486 nm, for an Abbe number of 22.8, which doesn't count, since the crystal absorbs at or near those wavelengths.", "Sunlight (AM1.5G) offers 43.4 mA/cm² above the band gap of 1.13 eV, of which a film 500 nm thick on a mirror, with no reflection at its front, absorbs 35.1. With only the radiative loss of a perfect absorber with that gap, a film's efficiency would be 26.9%.", "Spin–orbit coupling, which is left out, narrows the least direct gap by 0.80 eV, and may move the onsets by as much. The absorption at 589 nm could then be much stronger. A solar cell's efficiency could be far from this one.", "Spin–orbit coupling may invert these bands, which would make this spectrum's edge false."]}, "run_times": {"this_property": ["HSE06 single point with band energies (6 atoms, 147 k-points, bands at 4 k-points): 33 s on 16 vCPUs (Intel Xeon).", "r²SCAN+rVV10 single point with independent-particle optics, 2 runs (6 atoms, 216 k-points): 39 s (1 k-point for the optics, 34 empty bands) and 2.5 min (52 empty bands, k·p interpolation between the k-points) on 4 vCPUs (Intel Xeon).", "Together these used 22 vCPU-minutes."]}}